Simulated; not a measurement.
{"formula": "TaNi5Zn4", "space_group": "P4/mmm", "property": "optical response and colour of a metal", "method": {"name": "r²SCAN", "program": "dft", "known_error": "In our tests on 21 metals, its reflectance near 633 nm missed the measured one by 4 percentage points in the median, but by 19 to 28 in copper, TiN and AuAl₂, and in an earlier test by 38 in VN."}, "notes": ["The spectrum is that of independent particles, without local fields or spin–orbit coupling. The free electrons' damping isn't calculated, but taken as 0.1 eV. The transitions between bands are smeared by 0.1 eV, and their lifetimes, which would smooth peaks and dips, are left out.", "A reflectance is a flat surface's at normal incidence, and the colour is that of its mirror reflection in daylight. They and ε are means over polarisations. The film is free-standing and has that mean ε, and the sunlight is AM1.5G. The sphere is far smaller than the wavelength, and a value for a range is a mean over photon energy.", "The lowest plasmon is taken as the first energy at which ε₁ rises through zero with an ε₂ under 2, or under 5 if that zero is sharp. The strongest peak of energy loss can lie far higher. Over 8 eV ε₁ often grazes zero, so the plasmon can be many eV wide, and another zero could have counted. Its energy hasn't been tested against measurement."], "structure": {"cell": {"a": 2.734, "c": 16.147}, "sites": [["Ta", "1a", 0, 0, 0], ["Ni", "1d", 0.5, 0.5, 0.5], ["Ni", "2h", 0.5, 0.5, 0.114], ["Ni", "2h", 0.5, 0.5, 0.3072], ["Zn", "2g", 0, 0, 0.2113], ["Zn", "2g", 0, 0, 0.4039]], "relaxed_in": "r²SCAN", "starting_structure": "a calculated one from the Alexandria database"}, "values": {"unscreened_plasma_energy_of_free_electrons_eV": 5.14, "least_unscreened_plasma_energy_over_polarisations_eV": 5.03, "polarisation_of_plasmon_and_onset": "none, as they are those of the mean ε", "lowest_plasmon_eV": 14.35, "interband_onset_eV": null, "reflectance_percent": {"450 nm": 47, "550 nm": 58, "633 nm": 63, "650 nm": 63}, "permittivity_at_633_nm": {"ε1": -8.5, "ε2": 17}, "interband_ε2": {"0.5 eV": 84, "0.75 eV": 48, "1 eV": 33, "1.25 eV": 24, "1.5 eV": 22, "2 eV": 16, "3 eV": 9.1, "5 eV": 8.9}, "plasmonic_quality_−ε1/ε2_at_633_nm": 0.49, "colour_CIELAB": {"L*": 81, "a*": 1, "b*": 11, "C*": 11}, "sunlight_absorbed_by_an_opaque_piece_percent": 36, "daylight_through_a_10_nm_film_percent": 31, "width_of_hyperbolic_range_eV": 0.0, "absorption_of_a_small_sphere_in_water_um2_per_um3": {"400 to 700 nm": 22, "700 to 1350 nm": 4.9}, "mean_interband_ε2_from_800_to_2500_nm": 38}, "ground_state": {"method": "r²SCAN", "program": "dft", "energy_above_hull_meV_per_atom": 34, "magnetic_order": "none"}, "notes_on_the_results": {"notes": ["The free electrons' plasma energy is 5.14 eV (5.0 across c and 5.4 along c). The mean ε₁ first rises through zero at 3.21 eV, but with an ε₂ of 8.2 that is too damped to count as a plasmon. The lowest zero that is sharp, or has little loss, is the plasmon at 14.35 eV.", "Up to 8 eV, the mean ε₂ of the transitions between bands has a local peak of 14 at 4.0 eV. It is already over 1 at 0.3 eV, the lowest energy that is looked at, so no onset is given. A clear window, in which it stays under 1 just above the plasmon, is looked for only where the plasmon lies under 5 eV.", "At 633 nm, depending on the polarisation, it reflects 61% across c and 67% along c, a contrast of 6 points.", "Between 0.5 and 5 eV, a small sphere of it in water absorbs with its most prominent peak at 3.20 eV, where its cross-section for each volume is 35 μm² per μm³ and ε is −1.0 + 8.4i for the polarisation that absorbs most. By 5 eV that cross-section has risen further, to 58. The sphere's plasmon needs ε₁ near −3.5 and a small ε₂.", "From 4.21 eV to 4.59 eV, ε₁ is negative for one polarisation and positive for another, and that is the widest of several such stretches. But to count as hyperbolic it has to be larger in size than ε₂ in both, and no such range is 0.05 eV wide. Within that stretch it comes nearest at 4.53 eV, where ε is −1.5 + 13i across c and 1.3 + 11i along c."]}, "run_times": {"this_property": ["r²SCAN single point with independent-particle optics (10 atoms, 484 k-points, 242-point k-mesh for the optics, 148 bands, k·p interpolation between the k-points): 1.9 min on 4 vCPUs (AMD EPYC)."]}}